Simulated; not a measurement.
{"formula": "NiSb2O4", "space_group": "P4_2/mbc", "property": "barrier to an ion's migration", "of": {"ion": "Ni", "charge": 2, "mechanism": "vacancy", "path": "the easiest that leads in all three directions"}, "method": {"name": "r²SCAN+U (U = 2.4 eV on Ni) in a supercell, on paths from nudged elastic bands in the learned potential PET-OMat", "program": "The DFT code, with UPET 0.3.1 and ASE 3.30 for the paths", "known_error": ""}, "notes": ["The barrier is the least energy, above the lowest form of one isolated vacancy, at which the hops that were found join into one network in three directions. The energy to make the vacancy, its binding to other defects, and zero-point motion are left out.", "The potential's own figures come from structures that the learned potential PET-OMat relaxed and DFT didn't. The potential was trained on PBE, and has no notion of charge.", "Within one search, any second potential only recalculates the energies, with no atom moved, and its figures aren't given here.", "The search follows a limited number of forms and hops, and can miss a lower path.", "Fixed settings of the search for hops, unless a run says otherwise: BFGS relaxes the defect's forms to 0.015 eV/Å or for 150 steps, whichever comes first. Each hop is first relaxed halfway along, in up to 5 of the roomiest ways past the atoms in between. Only hops that may bear on a barrier, and a few more, get a band, by one of those ways. Another way gets one only if its middle lies below that band's top, so a lower way can be missed. A band starts with 5 to 9 images between its ends, and has springs of 1 eV/Å² and the improved tangent. FIRE moves it to 0.3 eV/Å or for 25 steps, and then, with its top image climbing and looser limits for the others, to 0.04 eV/Å or for 80 steps. A band that passes a resting place is split there. A top image that hasn't settled is then moved on its own, by BFGS. A hop is given up if its ends relax to other places, if over 0.12 eV/Å is left on its top image, or if an atom jumps over 2.2 Å between images. In a larger cell BFGS relaxes each form and saddle to 0.01 eV/Å or for 110 steps, with a saddle kept from moving along its unstable mode, or along its band if none is found. It counts as lost there if its fastest atom's distance to one of its 4 nearest neighbours changes by over 0.3 Å. Any band still running 120 minutes into the search is stopped, and so is any relaxation at 180 minutes.", "Fixed settings of the denser bands in PET-OMat: up to 12 hops that still have no saddle, and may decide the easiest path or the barrier that was asked for, get such bands from two starts, and keep the lower. Those have 7 to 35 images between their ends, whatever number the run has set, and springs of 5 eV/Å². FIRE moves them whole for up to 250 steps, and only then do their top images climb, by BFGS. They are given up 220 minutes into the search, and in this potential the search's other two limits on time are 180 minutes longer than usual.", "Fixed settings of DFT's correction of a hop: it takes up to 10 quasi-Newton steps, which start from the potential's force constants and move no atom over 0.2 Å. They end once the next is predicted to change the energy by under 0.02 eV, or 0.06 after the last that is allowed, and that change is added. A saddle whose first forces reach 0.15 eV/Å (rms) is also tested by a step off it, if any step is left.", "The values leave out spin–orbit coupling.", "The remaining notes are on the crystal's structure and ground state.", "In our tests on oxides of divalent Mn or Ni, the gap in r²SCAN with a U was mostly too narrow, by up to 1.8 eV.", "r²SCAN+U can choose the wrong magnetic order, or give one to a crystal that really has none."], "caution": "Some of these results are doubtful; see the notes after them.", "values": {"barrier_in_all_three_directions_eV": 4.46, "hops_calculated_in_DFT": [{"between": "two Ni sites", "length_Å": 5.97, "direction": "along ⟨110⟩", "saddle_above_the_lowest_form_eV": 4.46}], "neighbours_of_the_moving_ion": {"at_the_limiting_saddle": "3 O at 1.96 to 2.08 Å and 4 Sb at 2.56 to 2.97 Å", "nearest_other_atom_there": "Sb at 3.33 Å", "nearest_O_there_had_they_not_moved": "2.10 to 2.44 Å", "nearest_O_when_it_is_on_its_lattice_site": "6 at 2.06 to 2.11 Å"}, "by_the_learned_potential_alone": {"barrier_in_all_three_directions_without_size_correction_eV": null, "energies_along_the_limiting_hop_without_size_correction_eV": [0.02, 0.75, 2.44, 4.01, 4.03, 4.48, 4.4, 4.21, 3.02, 0.71, 0.0], "limiting_hop_bows_by_Å": 2.1}}, "structure": {"cell": {"a": 8.436, "c": 5.948}, "sites": [["Ni", "4d", 0, 0.5, 0.25], ["Sb", "8h", 0.1645, 0.1725, 0], ["O", "8g", 0.1767, 0.6767, 0.25], ["O", "8h", 0.1367, 0.4011, 0]], "relaxed_in": "r²SCAN+U (U = 2.4 eV on Ni)", "starting_structure": "a measured one from the Crystallography Open Database"}, "ground_state": {"method": "r²SCAN+U", "program": "dft", "energy_above_hull_meV_per_atom": 0, "magnetic_order": "antiferromagnetic"}, "notes_on_the_results": {"notes": ["The supercell has 56 atoms and repeats every 10.3 Å, with the crystal's lattice held. The vacancy is made by removing Ni²⁺, against a uniform background charge, so no polaron goes with it.", "The path also needs 1 other kind of hop, with a lower saddle, which this calculation left to the potential. The search tries no hop longer than 6.3 Å, and the 4.46 eV hop is nearly that long, so it may have missed a lower path. As the potential relaxes it, the path of the 4.46 eV hop bows 2.1 Å, so there may be other ways between its ends, which weren't followed.", "The barrier isn't corrected for the strain between the defect and its periodic copies, which is often worth 0.1 eV. The potential's correction, from a cell of 224 atoms (16.9 Å), wasn't applied, since its energies shift there against each other by up to 0.28 eV, which is more than strain would explain, so the cell's size may matter more than usual. With the larger cell's energies, the potential's own barrier would go from 4.48 to 4.30 eV. No elastic band was run there, and its forms and saddles were only relaxed again, so one of them may have turned into another. By a sum over point charges, the charge's interaction with its copies makes the barrier too high by about 0.5 eV divided by the static permittivity, which wasn't calculated.", "The supercell's net moment is 2.0 μB with the vacancy at rest, and 2.0 at the saddle, where the moving Ni has 1.5. Each was started from one pattern of spins, and other states of the spins or orbitals, which weren't searched, could shift the barrier. Hops that differ only in the spins of their two sites count as one, so another of them may be lower.", "On the potential's vacancy and saddle, r²SCAN+U found forces of 0.17 eV/Å (rms). Relaxing them in r²SCAN+U moved atoms by up to 0.37 Å. That took 2 steps for the vacancy and 6 steps for the saddle.", "Of 2 candidate hops, the potential has a finished band for each. With no correction for the cell's size, it has the limiting hop's top at 4.48 eV. The lowest hop that this calculation left to the potential is one of 2.97 Å along c, with its top at 1.15 eV.", "The easiest path, which crosses the crystal along c, takes 1.26 eV, by a calculation that rests partly on structures which only the potential relaxed.", "The potential's own barrier has no value, since the top of a hop that may decide the barrier changes from 1.15 to 0.88 eV between supercells of 56 and 224 atoms. Taken as they stand, its energies give 4.48 eV in this supercell. The potential's own barrier is rough, as any over 3 eV is, since a potential learns few cells that are so squeezed. PET-OMat learned the oxides and fluorides of Ni with a Hubbard U. PET-OMat takes no spins as input, and learned mostly from parallel ones."]}, "run_times": {"this_property": ["The learned potential PET-OMat, relaxations and nudged elastic bands for a vacancy's hops, then single points of the smaller cell in MACE-MPA-0 (55 atoms, at least 2 paths, minima and saddles relaxed again with 223 atoms): 7.6 min on 16 vCPUs (Intel Xeon).", "The learned potential PET-OMat, finite-difference Hessian to precondition DFT's steps, 2 runs (55 atoms): 28 s each on 4 vCPUs (Intel Xeon).", "r²SCAN+U single point, 10 runs (55 atoms, 1 k-point, spin-polarised, charged cell): 33 s to 2.2 min each on 4 vCPUs, summing to 12 min.", "Together these used 2.9 vCPU-hours."]}}